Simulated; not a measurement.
{"formula": "(ClO2)RuF6", "space_group": "P2/c", "property": "magnetic ordering temperature, exchange couplings and magnons", "method": {"name": "r²SCAN+rVV10 fit to collinear orders' energies, with a classical Monte Carlo", "program": "The DFT code and UppASD 6.0.2", "known_error": "On insulators in our tests, it came within a quarter of the measured ordering temperature for 8 of 17, and was mostly too high."}, "notes": ["These values belong to the calculated collinear order, which may well not be the real one, and another order would have others.", "The couplings are from the energies of collinear orders, with the relaxed crystal held. 17 runs were made, in cells of up to 40 atoms. The k-meshes have 16 to 36 points.", "The model leaves out anisotropy, which can hold a collinear order against a small gain.", "The Curie–Weiss temperature is much rougher than an ordering temperature, and can have the wrong sign where couplings compete.", "A coupling's neighbours are the number of such pairs that an atom of its first site has, on average.", "With the same couplings, quantum spins S would have mean-field and Curie–Weiss temperatures (S + 1)/S times as large as these classical ones.", "The remaining notes are on the crystal's structure and ground state.", "Without a U, the gap in r²SCAN+rVV10 of a compound with moments on an open d shell can be several times too narrow.", "r²SCAN+rVV10 can choose the wrong magnetic order, or give one to a crystal that really has none."], "caution": "Some of these results are doubtful; see the notes after them.", "values": {"neel_temperature_K": null, "mean_field_temperature_K": null, "curie_weiss_temperature_K": -14, "model_keeps_the_order": false, "magnon_bandwidth_meV": null, "mean_spins_with_what_they_induce_μB": {"Ru": 3.0}, "chief_couplings": [{"pair": "Ru–Ru", "distance_Å": 4.75, "neighbours": 2, "spins": "opposed", "J_meV": -0.87}, {"pair": "Ru–Ru", "distance_Å": 5.09, "neighbours": 2, "spins": "parallel", "J_meV": -0.29}, {"pair": "Ru–Ru", "distance_Å": 5.63, "neighbours": 2, "spins": "opposed", "J_meV": -0.34}, {"pair": "Ru–Ru", "distance_Å": 6.96, "neighbours": 2, "spins": "opposed", "J_meV": -0.31}, {"pair": "Ru–Ru", "distance_Å": 7.3, "neighbours": 2, "spins": "parallel", "J_meV": -0.05}, {"pair": "Ru–Ru", "distance_Å": 7.53, "neighbours": 2, "spins": "opposed", "J_meV": -0.02}]}, "structure": {"cell": {"a": 6.956, "b": 5.627, "c": 9.503, "beta": 133}, "sites": [["Ru", "2e", 0, -0.0072, 0.25], ["Cl", "2f", 0.5, 0.6398, 0.25], ["O", "4g", 0.3627, 0.491, 0.5777], ["F", "4g", 0.1386, 0.2551, 0.7051], ["F", "4g", 0.1461, 0.2204, 0.2078], ["F", "4g", 0.3029, 0.0106, 1.0108]], "relaxed_in": "r²SCAN+rVV10", "starting_structure": "a calculated one from the Materials Project"}, "ground_state": {"method": "r²SCAN+rVV10", "program": "dft", "energy_above_hull_meV_per_atom": 0, "magnetic_order": "antiferromagnetic"}, "notes_on_the_results": {"notes": ["They are fitted to E = −Σ J e·e over pairs of unit vectors, so a positive J favours parallel spins. There are 7 couplings, out to 7.5 Å, which take in those of longer bonds. Of the couplings, 1 is too small to tell from none, and taken as none. The fit has no separate term for one bond within that reach, at 7.43 Å, so its coupling is either missing or taken in by others. The fit misses the energies by 0.00 meV per spin, where those energies span 3.1 meV per spin.", "All of one atom's couplings add up to: Ru +2.38 meV. In such a sum each counts as positive where it favours this order. In the model, parallel spins lie 3.1 meV per spin above this order, with the structure held.", "Cooled in UppASD, the model ends in a spiral or canted state, 0.02 meV per spin below this order. That gain is 1.8% of the cooled state's energy. In that state the Ru–Ru pairs at 5.09 Å that are parallel in this order have a mean cosine of +0.15, and the Ru–Ru pairs at 6.96 Å that are opposed in this order have a mean cosine of −0.50.", "In a classical Monte Carlo (UppASD) the cooled state orders at 4.5 K, against 9.4 K in mean field. Since that state isn't the collinear order that was calculated, neither of its temperatures is given as a value.", "The remaining notes are on the crystal's structure and ground state.", "The ground state leaves out spin–orbit coupling, which is strong on Ru, and can change or remove the moments, and with them the order and any gap."]}, "run_times": {"this_property": ["r²SCAN+rVV10 single point, 17 runs (spin-polarised): from 9 s (20 atoms, 36 k-points) to 22 s (40 atoms, 16 k-points) on 16 vCPUs (AMD EPYC), summing to 3.8 min.", "UppASD, classical Heisenberg Monte Carlo temperature scan with the model's ground state (4 spins and 24 couplings per cell, supercells of some thousands of spins): 38 s on 16 vCPUs (Intel Xeon).", "Together these used 71 vCPU-minutes."]}}